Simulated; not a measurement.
{"formula": "YMn2S4", "space_group": "P-1", "property": "relaxed structure and formation energy", "method": {"name": "r²SCAN", "program": "dft", "known_error": "On compounds other than oxides and halides in our tests, it missed measured formation enthalpies by 0.06 eV per atom and volumes by 1.6% on average. Its competing phases and elements may have used any of our builds. Put on one zero, their energies agreed within 0.13 meV per atom in nine of ten, but about one magnetic run in fifty ended in another state."}, "notes": ["A learned potential took the relaxation's first steps, and DFT finished it. No distortion of lower symmetry was looked for, except any that an order of spins or orbitals brings, so the crystal may be unstable against one.", "The hull is built from a list of measured and predicted phases of these elements, in the same method. Most of those were relaxed by a learned potential and then loosely by DFT, which in a few left the potential's cell as it was.", "In our tests the cohesive energies of 22 transition metals missed by 0.4 eV per atom on average, and a compound carries its elements' errors in proportion.", "A label such as Y1 counts that element's sites, in the structure's order.", "Its gap is called direct or indirect in the zone of the magnetic cell, which is twice as large as the crystal's primitive cell and folds its bands.", "r²SCAN can choose the wrong magnetic order, or give one to a crystal that really has none."], "caution": "Some of these results are doubtful; see the notes after them.", "structure": {"cell": {"a": 7.371, "b": 7.604, "c": 12.951, "alpha": 87.54, "beta": 73.65, "gamma": 61.4}, "sites": [["Y", "1a", 0, 0, 0], ["Y", "1g", 0, 0.5, 0.5], ["Y", "2i", 0.4996, 0.249, 0.2499], ["Mn", "2i", 0.0005, 0.2506, 0.2493], ["Mn", "2i", 0.0001, 0.7491, 0.2513], ["Mn", "2i", 0.3711, 0.8142, 0.436], ["Mn", "2i", 0.3727, 0.3135, 0.9354], ["S", "2i", 0.216, 0.1421, 0.3727], ["S", "2i", 0.2183, 0.6424, 0.8724], ["S", "2i", 0.2223, 0.8743, 0.6316], ["S", "2i", 0.2231, 0.3722, 0.1308], ["S", "2i", 0.2374, 0.3657, 0.6386], ["S", "2i", 0.2367, 0.8671, 0.1392], ["S", "2i", 0.2435, 0.1279, 0.8585], ["S", "2i", 0.245, 0.626, 0.3578]], "relaxed_in": "r²SCAN", "before_relaxation": {"source": "a calculated one from the Materials Project", "space_group": "Imma", "cell": {"a": 7.522, "b": 7.689, "c": 10.534}, "sites": [["Y", "4a", 0, 0, 0], ["Mn", "4c", 0.25, 0.25, 0.25], ["Mn", "4e", 0, 0.25, 0.6296], ["S", "8h", 0, 0.0261, 0.2575], ["S", "8i", 0.2486, 0.25, 0.486]]}}, "values": {"formation_energy_eV_per_atom": -1.432, "energy_above_hull_meV_per_atom": 76, "cohesive_energy_eV_per_atom": 4.63, "band_gap_eV": 0.56, "gap_is_direct": true, "least_direct_gap_eV": 0.56, "density_g_per_cm3": 3.57, "volume_Å3_per_atom": 21.71, "magnetic_order": "antiferromagnetic", "kind_of_order_is_decided_in_this_method": true, "net_moment_μB_per_formula_unit": 0.0, "dimensions_of_bonding": 3, "is_polar": false, "nearest_neighbours_Å": {"Mn–S": 2.39, "Y–S": 2.68}, "neighbours": {"Y1, Y2 and Y3": "6 S at 2.68 to 2.72 Å [YS₆ octahedron, angles 82 to 98°]", "Mn1 and Mn2": "6 S (4 at 2.39 to 2.43 and 2 at 2.77 to 2.79 Å) [MnS₆ octahedron, uneven bonds, angles 86 to 94°]", "Mn3 and Mn4": "4 S at 2.41 to 2.43 Å [MnS₄ tetrahedron, angles 105 to 117°]", "S1, S2, S7 and S8": "2 Mn at 2.39 to 2.42 Å (126 to 127° apart) and 2 Y at 2.68 to 2.72 Å", "S3, S4, S5 and S6": "3 Mn (2 at 2.41 to 2.43 and 1 at 2.77 to 2.79 Å) and 1 Y at 2.69 Å"}, "shortest_distances_of_other_pairs_Å": {"Y–Mn": 3.67, "Mn–Mn": 3.79, "Y–Y": 3.84}, "lowest_mixture_of_other_formulas": [{"formula": "MnS", "space_group": "F-43m", "share_of_atoms": 0.429, "formation_energy_eV_per_atom": -1.12, "structure_is_from": "the Materials Project"}, {"formula": "Y2S3", "space_group": "Ia-3", "share_of_atoms": 0.357, "formation_energy_eV_per_atom": -2.408, "structure_is_by_analogy": true}, {"formula": "MnS2", "space_group": "P-3m1", "share_of_atoms": 0.214, "formation_energy_eV_per_atom": -0.782, "structure_is_by_analogy": true}], "energy_above_that_mixture_meV_per_atom": 76}, "notes_on_the_results": {"notes": ["The crystal's structure is within 0.1 Å of space group C2/c.", "The crystal's relaxation began in space group Imma with 14 atoms in the primitive cell, and didn't keep that symmetry.", "Through its 6 S, each Y shares edges with 2 Y and 4 Mn, and corners with 6 Mn. Through their 6 S, Mn1 and Mn2 each share edges with 4 Y and 2 Mn, and corners with 6 Mn (Mn–S–Mn 124 to 129°). Through their 4 S, Mn3 and Mn4 each share corners with 6 Y and 6 Mn (Mn–S–Mn 124 to 129°).", "The formation energy is relative to hcp Y (ferromagnetic in r²SCAN, unlike the real metal; the moments lower that metal by about 40 meV per Y atom), antiferromagnetic δ-Mn (lower in r²SCAN than its usual form) and orthorhombic S₈.", "Another structure of this formula, one from the Materials Project in space group Imma, lies 9 meV per atom below the crystal. That structure has a formation energy of −1.441 eV per atom and 21.0 Å³ per atom, and is listed with 14 atoms in its primitive cell. On its own mesh of k-points, that structure's gap is 0.6 eV in r²SCAN (a full calculation may find another magnetic order, and a gap that differs by about 1 eV).", "The MnS in the mixture lies 45 meV per atom below its usual form, which is in space group Fm-3m (COD 9008675).", "The Y₂S₃ in the mixture lies 9 meV per atom below a measured form, which is in space group P2_1/m (COD 4030479).", "Against the structure on which the magnetic orders were first compared, the lowest one's relaxation strains the crystal by up to 3.8% and shifts atoms by up to 0.13 Å.", "Without a U, the gap in r²SCAN of a compound with moments on an open d shell can be several times too narrow."]}, "run_times": {"relaxation_and_ground_state": ["The learned potential PET-OMat, first guess at the structure, which DFT may not use (14 atoms): 6 s on 4 vCPUs (AMD EPYC).", "r²SCAN single point (14 atoms, 3×3×3 k-mesh, spin-polarised): 13 s on 4 vCPUs (Intel Xeon).", "r²SCAN single point, 26 runs (spin-polarised): from 6 s (14 atoms, 192 k-points, light settings) to 2.6 min (56 atoms, 48 k-points, light settings) on 16 vCPUs, summing to 13 min.", "r²SCAN relaxation, 7 runs (spin-polarised): from 10 s (14 atoms, 5×5×5 k-mesh, 5 steps) to 2.0 min (56 atoms, 36 k-points, 8 steps) on 16 vCPUs (AMD EPYC), summing to 5.2 min.", "r²SCAN single point with band energies, 3 runs (56 atoms, 40 k-points, spin-polarised): from 80 s (bands at 30 k-points) to 3.4 min (bands at 92 k-points) on 16 vCPUs (AMD EPYC), summing to 6.5 min.", "Together these used 6.6 vCPU-hours."]}}